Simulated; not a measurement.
{"formula": "Tl2Hg3S4", "space_group": "C2/c", "property": "lattice thermal conductivity", "of": {"temperature_K": 600}, "method": {"name": "the phonons' Boltzmann equation with three-phonon, four-phonon and isotope scattering, and wave-like tunnelling between branches, on forces from r²SCAN+rVV10", "program": "The DFT code, phono3py 4.13 and FourPhonon 1.3, with our own scripts for the force constants", "known_error": "In our tests near 300 K, some in PBEsol, crystals that were too anharmonic for this method or had imaginary modes came out at 0.3 to 4 times the measured value."}, "notes": ["An element's sites are numbered in the order in which the structure lists them.", "Wavevectors q are in the reciprocal axes of the conventional cell.", "The vibrations are calculated without spin–orbit coupling, which can shift them with such heavy atoms.", "The remaining notes are on the crystal's structure and ground state.", "The gap in r²SCAN+rVV10 is typically 20 to 30% too narrow, by our tests."], "caution": "Some of these results are doubtful; see the notes after them.", "structure": {"cell": {"a": 11.538, "b": 6.734, "c": 12.999, "beta": 114.91}, "sites": [["Tl", "8f", 0.1744, 0.0786, 0.0499], ["Hg", "4e", 0, 0.125, 0.25], ["Hg", "8f", 0.059, 0.3869, 0.6527], ["S", "8f", 0.0888, 0.3516, 0.4265], ["S", "8f", 0.1804, 0.1117, 0.7556]], "relaxed_in": "r²SCAN+rVV10", "starting_structure": "a measured one from the Crystallography Open Database"}, "values": {"conductivity_W_per_m_K": null}, "ground_state": {"method": "r²SCAN+rVV10", "program": "dft", "energy_above_hull_meV_per_atom": 0, "magnetic_order": "none"}, "notes_on_the_results": {"notes": ["The conductivity isn't settled, since in displacements as large as thermal motion's at 600 K the cubic forces are 33.7% of the harmonic ones, and we trust force constants of the lattice at rest only up to 30%. The fitted force constants give no imaginary phonon.", "Its phonons' widths are on average 12.7% of their frequencies, where we trust this perturbation theory only up to 8%. Without four-phonon scattering, whose calculated rates are unsure once they are so high, the mean width would be 8.1%. The solution itself came to 0.33 W/(m K), as a mean over directions. That and the figures below may be far off, and count as no values. In our tests, crystals that were too anharmonic mostly came out at 0.4 to 0.9 times their measured conductivities, but CuI at 4 times. The force constants were fitted to the forces in 78 randomly displaced supercells, with Born charges found by perturbation theory with r²SCAN.", "By direction, the solution came to 0.32 W/(m K) along a, 0.40 along b and 0.29 along c, and its principal values are 0.28, 0.32 and 0.40. The lowest lies 1° from the normal to a and b.", "The heat capacity is 1.61 MJ/(m³ K). In displacements as large as classical thermal motion's, the cubic forces are 34% of the harmonic ones. The strongest bonds set that figure, which says little of a loosely held atom. Over all the modes, most of which carry little heat, the phonons' widths are on average 12.7% of their frequencies, and would be 8.1% without four-phonon scattering. Four-phonon collisions make 30% of the scattering of those that carry the heat.", "Half of the heat is carried by phonons below 19 cm⁻¹, and nine tenths below 81, in a spectrum that reaches 351 and whose widest gap runs from 244 to 291. Half is carried by free paths of over 7.5 nm, in modes that hold 0.47% of the heat capacity. Half is carried by phonons that are faster than 1.1 km/s, and half by those that live longer than 5.0 ps. These medians follow whichever modes still carry the heat, so more scattering can raise them.", "By frequency, in steps of 20 cm⁻¹ from zero, the shares of the heat are 54, 23, 9, 3, 0, 0, 3 and 2%, with 5% above 160. By branch, counted from the lowest at each wavevector, the first 6 carry 24, 23, 12, 10, 2 and 1%, and the other 48 together 29%.", "These are the 8 modes with the largest shares of the heat on this mesh of 350 wavevectors, each with its number of equivalent wavevectors, its frequency, speed and lifetime, and their joint share: branch 2 at q = (1/5, 0, −1/5), ×2, 10 cm⁻¹, 1.4 km/s, 28 ps, 3.0%; branch 3 at q = (1/5, 0, 0), ×2, 14 cm⁻¹, 2.1 km/s, 10 ps, 2.5%; branch 3 at q = (0, 0, 1/5), ×2, 11 cm⁻¹, 1.9 km/s, 13 ps, 2.4%; branch 3 at q = (1/5, 0, −1/5), ×2, 14 cm⁻¹, 2.0 km/s, 10 ps, 2.4%; branch 3 at q = (0, 1/7, 0), ×2, 19 cm⁻¹, 2.5 km/s, 5.0 ps, 2.3%; branch 1 at q = (0, 1/7, 0), ×2, 10 cm⁻¹, 1.3 km/s, 20 ps, 2.3%; branch 2 at q = (1/5, 0, 0), ×2, 10 cm⁻¹, 1.5 km/s, 17 ps, 2.2%; branch 2 at q = (1/5, 1/7, 0), ×4, 12 cm⁻¹, 1.3 km/s, 13 ps, 2.2%. The modes nearest Γ also stand for the longer waves that the mesh misses, so their shares, and those of the lowest frequencies, depend on the mesh. The four-phonon rates are sampled at random, so the lifetime and share of a mode that is scattered mostly that way can be far off.", "It would be 24% higher without four-phonon scattering, the same with one isotope of each element, and the same by relaxation times. Tunnelling between modes gives 53% of it, or 0.18 W/(m K), which is left out of the shares of the heat above. Our own correction for the longest sound waves, which phono3py's mesh samples poorly, gives 8% of the conductivity. In grains of 100 nm, whose walls scatter every phonon, it is 0.32 W/(m K), or 97% as much. That includes 0.18 W/(m K) of tunnelling, which was calculated again with the walls' scattering added to the modes' widths. Of the heat in those grains, tunnelling aside, half is carried below 21 cm⁻¹ and nine tenths below 124, and the lowest three branches carry 55%. With tunnelling, the conductivity within such a grain is 0.30 W/(m K) along a, 0.38 along b and 0.27 along c. Tunnelling isn't calculated again for the mean values without four-phonon scattering and with one isotope of each element, but is held at 0.18 W/(m K).", "By the fitted force constants, the lowest optical mode at Γ is 20 cm⁻¹, with 64% of its kinetic energy on Hg (42% on Hg1 and 22% on Hg2) and 29% on Tl; and the lowest mode of the waves that double the cell, at q = (0, 0, 1/2), is 14 cm⁻¹, moving the atoms mostly along a, with 57% of its kinetic energy on Hg (32% on Hg2 and 25% on Hg1) and 33% on Tl. Under 40 cm⁻¹ the fit can be off by tens of cm⁻¹, and can hide a weak instability. A mode can be low because its atoms are heavy, so these shares needn't show which atom is held most loosely.", "At 600 K its phonons are strongly damped. Heat then also shifts their frequencies, which is left out, and can change the value by a third or more.", "A separate calculation of its harmonic spectrum, by frozen waves, found no imaginary mode at its own wavevectors."]}, "run_times": {"this_property": ["Drawing of randomly displaced supercells: 1 s on 4 vCPUs (AMD EPYC).", "r²SCAN+rVV10 single point, 82 runs: from 7 s (54 atoms, 6 k-points) to 58 s (90 atoms, 4 k-points) on 16 vCPUs, summing to 36 min.", "r²SCAN DFPT permittivity and Born charges with their ground state (18 atoms, 32 k-points, further k-points of its own for the field's response): 72 s on 16 vCPUs (AMD EPYC).", "phono3py and FourPhonon, phonon Boltzmann transport with three-phonon scattering and randomly sampled four-phonon processes, after a fit of force constants to given forces (18 atoms, 350 three-phonon q-points): 5.2 min on 16 vCPUs (Intel Xeon).", "Together these used 11 vCPU-hours."]}}